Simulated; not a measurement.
{"formula": "CdFe2AsO4", "space_group": "C2/c", "property": "orbital make-up of the electronic states", "method": {"name": "r²SCAN+U (U = 2.5 eV on Fe), with Löwdin's projections of the states", "program": "our DFT code", "known_error": "In our tests on eleven compounds of Cr to Ni, VASP's U, which acts on other orbitals than our DFT code's, gave the d states 1 to 9 points more of the valence edge, in one made the lowest empty state another band's, and moved the d states' centre up by up to 0.4 eV and the anion's p down by up to 0.6 in the five where those were compared, while another choice of orbitals often changes a share by 10 to 60% of itself."}, "notes": ["Our DFT code projects the states on free atoms' orbitals, made orthogonal by Löwdin's method, and our own script averages over energy, so counts and shares are approximate.", "A shell's centre is the mean energy of the middle 80% of its filled states, over all its element's atoms, and its marks are the means around their 10% and 90% points. Its count includes its share of the bonds, so a formally empty shell has one too.", "What a shell has below the lowest energy that is counted, as in the 2s bands of N, O and F, is left out, so its count can be short.", "In our tests against measurement (in arXiv:1505.05245 and arXiv:2007.11150), r²SCAN put the d states of Zn and Cd 1.6 to 3.2 eV too high.", "Energies are from the valence-band top, and states are counted down to −12 eV, or −17 for Cd 4d and As 4s. A shell may have gaps between its marks, so its centre is a mean and needn't be a level. Weight in a distant band can pull a mark far out, and the centre too.", "The U lowers the filled states of the shell that it acts on and raises the empty ones, so these figures depend on its size.", "The shares of the highest filled and the lowest empty state are means over any states that are degenerate with them. Those within 0.3 eV can differ, since a flatter band nearby can outweigh that state.", "The rest of the states lies in shells that aren't named, such as most elements' outer s, or in no orbital, as between the atoms. Most metals' empty p shells aren't projected on, so their neighbours' counts and shares take in part of that weight.", "The remaining notes are on the crystal's structure and ground state.", "In our tests on oxides, the gap in r²SCAN with a U missed measured ones by 0.5 eV on average, and was about as often too wide as too narrow.", "r²SCAN+U can choose the wrong magnetic order, or give one to a crystal that really has none."], "caution": "The crystal's structure or ground state is in some doubt; see the notes after the results.", "structure": {"cell": {"a": 8.469, "b": 8.846, "c": 6.251, "beta": 124.76}, "sites": [["Cd", "4c", 0.25, 0.25, 0], ["Fe", "4a", 0, 0, 0], ["Fe", "4d", 0.25, 0.25, 0.5], ["As", "4b", 0, 0.5, 0], ["O", "8f", 0.0269, 0.2574, 0.5239], ["O", "8f", 0.2056, 0.012, 0.3767]], "relaxed_in": "r²SCAN+U (U = 2.5 eV on Fe)", "starting_structure": "a calculated one from the Alexandria database"}, "values": {"filled_shells": {"Cd 4d": {"electrons_per_atom": 9.9, "centre_eV": -9.13, "lower_mark_eV": -9.4, "upper_mark_eV": -7.7}, "Fe 3d": {"electrons_per_atom": 6.2, "centre_eV": -4.34, "lower_mark_eV": -6.8, "upper_mark_eV": -1.3}, "As 4s": {"electrons_per_atom": 1.8, "centre_eV": -9.63, "lower_mark_eV": -11.9, "upper_mark_eV": -1.9}, "As 4p": {"electrons_per_atom": 2.1, "centre_eV": -4.53, "lower_mark_eV": -7.7, "upper_mark_eV": -0.8}, "O 2p": {"electrons_per_atom": 5.1, "centre_eV": -4.64, "lower_mark_eV": -7.5, "upper_mark_eV": -2.1}}, "shares_within_0.3_eV_of_the_valence_band_top_percent": {"As 4p": 56, "O 2p": 26, "As 4s": 9, "Fe 3d": 7, "the rest": 2}, "shares_within_0.3_eV_of_the_conduction_band_bottom_percent": {"As 4p": 69, "O 2p": 18, "As 4s": 6, "Fe 3d": 5, "the rest": 2}, "shares_of_the_highest_filled_state_percent": {"As 4p": 48, "O 2p": 32, "As 4s": 11, "Fe 3d": 7, "the rest": 2}, "shares_of_the_lowest_empty_state_percent": {"As 4p": 69, "O 2p": 19, "As 4s": 7, "Fe 3d": 4, "the rest": 2}}, "ground_state": {"method": "r²SCAN+U", "program": "our DFT code", "energy_above_hull_meV_per_atom": 351, "magnetic_order": "antiferromagnetic"}, "notes_on_the_results": {"notes": ["The remaining notes are on the crystal's structure and ground state.", "The electrons with a U may settle in several states, and this is the lowest that a search found in this cell."]}, "run_times": {"this_property": ["Our DFT code, r²SCAN+U single point with density of states (16 atoms, 6×6×6 k-mesh, 1,100-point k-mesh for the density of states, spin-polarised): 5.5 min on 16 vCPUs (Intel Xeon)."]}}